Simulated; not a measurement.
{"formula": "MgV(CO3)2", "space_group": "R-3", "property": "altermagnetism and spin splitting", "method": {"name": "r²SCAN+U (U = 1 eV on V)", "program": "dft", "known_error": "Its classing of a given order agreed with a second analysis for all 137 antiferromagnets in our tests, so it is as sure as the calculated order and structure."}, "notes": ["These values belong to the calculated collinear order, which may well not be the real one, and another order would have others.", "The remaining notes are on the crystal's structure and ground state.", "In our tests on oxides, the gap in r²SCAN with a U missed measured ones by 0.5 eV on average, and was about as often too wide as too narrow.", "r²SCAN+U can choose the wrong magnetic order, or give one to a crystal that really has none."], "structure": {"cell": {"a": 4.689, "c": 15.048}, "sites": [["Mg", "3a", 0, 0, 0], ["V", "3b", 0, 0, 0.5], ["C", "6c", 0, 0, 0.2515], ["O", "18f", 0.0085, 0.2782, 0.7487]], "relaxed_in": "r²SCAN+U (U = 1 eV on V)", "starting_structure": "a calculated one from the Open Quantum Materials Database"}, "values": {"is_altermagnet": false, "largest_spin_moment_within_a_sphere_μB": 2.31}, "ground_state": {"method": "r²SCAN+U", "program": "dft", "energy_above_hull_meV_per_atom": 15, "magnetic_order": "antiferromagnetic"}, "notes_on_the_results": {"notes": ["In the calculated order, spins are opposed in 2/3 of the V–V pairs at 4.69 Å and in 2/3 at 5.70 Å. The real crystal's pattern can be another.", "It isn't an altermagnet, since a translation takes one spin's atoms to the other's, which makes the two spins' bands the same at every k-point. None of the orders that were searched is one."]}}